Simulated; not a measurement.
{"formula": "SnP", "space_group": "P4/mmm", "property": "band gap", "method": {"name": "HSE06, without phonons or spin–orbit coupling, but for the values that name the coupling", "program": "dft", "known_error": "In our tests HSE06 closed several narrow gaps, of up to 0.3 eV, and an optical one of 0.75 eV. A zero can also be false where the real crystal has a lower symmetry."}, "caution": "The crystal's structure or ground state is in some doubt; see the notes after the results.", "structure": {"cell": {"a": 3.926, "c": 5.971}, "sites": [["Sn", "2g", 0, 0, 0.2458], ["P", "2h", 0.5, 0.5, 0.3187]], "relaxed_in": "r²SCAN", "starting_structure": "a calculated one from the Alexandria database"}, "values": {"band_gap_eV": 0.0, "band_gap_with_spin_orbit_eV": 0.0}, "ground_state": {"method": "r²SCAN", "program": "dft", "energy_above_hull_meV_per_atom": 58, "band_gap_eV": 0.0, "band_gap_with_spin_orbit_eV": 0.0, "magnetic_order": "none"}, "notes_on_the_results": {"notes": ["When HSE06 is made self-consistent with spin–orbit coupling, there is still no gap.", "The remaining notes are on the crystal's structure and ground state.", "The crystal lies 58 meV per atom above another structure of this formula, one from our own calculations in space group P-3.", "Another structure of this formula, a measured one (COD 4343767) in space group I4mm, lies 17 meV per atom below the crystal."]}, "run_times": {"this_property": ["HSE06 single point with band energies (4 atoms, 245 k-points, bands at 6 k-points): 12 s on 16 vCPUs (AMD EPYC).", "r²SCAN+SOC single point with band energies (4 atoms, 294 k-points, with a search for the band edges over many further k-points): 7 s on 16 vCPUs (AMD EPYC).", "HSE06+SOC single point with band energies (4 atoms, 245 k-points, bands at 3 k-points): 53 s on 16 vCPUs (AMD EPYC).", "Together these used 19 vCPU-minutes."]}}